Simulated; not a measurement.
{"formula": "Mn3Pt4Ga", "space_group": "I4/mmm", "property": "altermagnetism and spin splitting", "method": {"name": "r²SCAN", "program": "dft", "known_error": "Its classing of a given order agreed with a second analysis for all 137 antiferromagnets in our tests, so it is as sure as the calculated order and structure."}, "notes": ["These values belong to the calculated collinear order, which may well not be the real one, and another order would have others.", "The values leave out spin–orbit coupling.", "The remaining notes are on the crystal's structure and ground state.", "r²SCAN can give a metal moments that are too large, or that the real one lacks, and can choose the wrong order.", "r²SCAN's large moments on Mn made several metals' volumes over 5% too large in our tests."], "caution": "The crystal's structure or ground state is in some doubt; see the notes after the results.", "values": {"is_altermagnet": false, "largest_spin_moment_within_a_sphere_μB": 4.07}, "structure": {"cell": {"a": 4.049, "c": 14.39}, "sites": [["Mn", "2a", 0, 0, 0], ["Mn", "4e", 0, 0, 0.2498], ["Pt", "8g", 0, 0.5, 0.1226], ["Ga", "2b", 0, 0, 0.5]], "relaxed_in": "r²SCAN", "starting_structure": "a calculated one from the Alexandria database"}, "ground_state": {"method": "r²SCAN", "program": "dft", "energy_above_hull_meV_per_atom": 17, "magnetic_order": "antiferromagnetic", "kind_of_order_is_decided_in_this_method": false}, "notes_on_the_results": {"notes": ["In the calculated order, spins are opposed in half of the Mn2–Mn2 pairs at 2.86 Å and in none of the Mn1–Mn2 pairs at 3.60 Å. An element's sites are numbered as they come in the structure. The real crystal's pattern can be another.", "It isn't an altermagnet, since a translation takes one spin's atoms to the other's, which makes the two spins' bands the same at every k-point. None of the orders that were searched is one.", "The remaining notes are on the crystal's structure and ground state.", "The magnetic order is undecided, since the lowest states are too close to rank with confidence.", "In its magnetic order, a distortion strains the crystal by up to 0.4%, which is averaged out in the structure that is given."]}}